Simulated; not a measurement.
{"formula": "C11H8F7N2O3PS", "space_group": "Pc", "property": "band gap", "method": {"name": "HSE06, without phonons or spin–orbit coupling, but for the values that name the coupling", "program": "dft", "known_error": "In our tests on crystals of molecules or rare-gas atoms, HSE06's gap was 2 to 4.6 eV narrower than our G₀W₀'s and 3.8 narrower than one measured band gap, though 0.3 above one edge of absorption."}, "notes": ["Coordinates of k are in the reciprocal axes of the conventional cell."], "values": {"band_gap_eV": 4.07, "gap_type": "direct", "valence_top_at": "zone-boundary point k = (0, 0.5, 0)", "conduction_bottom_at": "zone-boundary point k = (0, 0.5, 0)", "least_direct_gap_eV": 4.07, "band_gap_with_spin_orbit_eV": 4.07}, "structure": {"cell": {"a": 8.552, "b": 7.713, "c": 11.219, "beta": 113.69}, "sites": [["C", "2a", 0, 0.0118, 0], ["C", "2a", 0.0019, 0.1647, 0.9369], ["C", "2a", 0.0915, 0.4448, 0.9126], ["C", "2a", 0.1996, 0.4156, 0.4557], ["C", "2a", 0.2367, 0.3017, 0.1156], ["C", "2a", 0.3309, 0.4196, 0.5792], ["C", "2a", 0.3477, 0.4389, 0.1601], ["C", "2a", 0.5096, 0.1809, 0.9121], ["C", "2a", 0.7831, 0.0871, 0.2976], ["C", "2a", 0.7919, 0.0701, 0.7418], ["C", "2a", 0.8859, 0.1152, 0.4278], ["H", "2a", 0.0836, -0.0096, 0.101], ["H", "2a", 0.1827, 0.3062, 0.3915], ["H", "2a", 0.2437, 0.1875, 0.1733], ["H", "2a", 0.4187, 0.3119, 0.6101], ["H", "2a", 0.447, 0.4313, 0.2574], ["H", "2a", 0.6935, 0.1838, 0.2398], ["H", "2a", 0.7117, 0.1028, 0.6422], ["H", "2a", 0.8775, 0.2361, 0.4738], ["P", "2a", 0.9151, 0.42, 0.7508], ["O", "2a", 0.2273, -0.0022, 0.3167], ["O", "2a", 0.3924, -0.0012, 0.5525], ["O", "2a", 0.4979, 0.1562, 0.4101], ["N", "2a", 0.1133, 0.3071, 0.9931], ["N", "2a", 0.8985, 0.1943, 0.8126], ["S", "2a", 0.3939, 0.0156, 0.424], ["F", "2a", 0.0455, 0.341, 0.6924], ["F", "2a", 0.4284, 0.3247, 0.9225], ["F", "2a", 0.5242, 0.1869, 0.7982], ["F", "2a", 0.6674, 0.1845, 0.0069], ["F", "2a", 0.7584, 0.3774, 0.6175], ["F", "2a", 0.7817, 0.486, 0.8117], ["F", "2a", 0.9377, 0.3888, 0.2056]], "relaxed_in": "r²SCAN+rVV10", "starting_structure": "a measured one from the Crystallography Open Database"}, "ground_state": {"method": "r²SCAN+rVV10", "program": "dft", "energy_above_hull_meV_per_atom": 275, "band_gap_eV": 2.91, "magnetic_order": "none"}, "notes_on_the_results": {"notes": ["Spin–orbit coupling doesn't change the gap in r²SCAN on this structure, and so is taken not to change HSE06's.", "The remaining notes are on the crystal's structure and ground state.", "Its volume ends 5% smaller than in the measured structure from which it began. The calculation leaves out thermal and zero-point expansion."]}, "run_times": {"this_property": ["HSE06 single point with band energies (66 atoms, 18 k-points, bands at 6 k-points): 71 s on 32 vCPUs (Intel Xeon).", "r²SCAN single point, 2 runs (66 atoms): 21 s (18 k-points) and 30 s (72 k-points) on 16 vCPUs (Intel Xeon).", "r²SCAN single point with band energies, 2 runs (66 atoms, 18 k-points): 20 s (bands at 5 k-points) and 49 s (bands at 46 k-points) on 16 vCPUs (Intel Xeon).", "r²SCAN+SOC single point with band energies (66 atoms, 18 k-points, with a search for the band edges over many further k-points): 4.7 min on 16 vCPUs (Intel Xeon).", "Together these used 2.4 vCPU-hours.", "Of these, the runs added for a study of the band edges with spin–orbit coupling (methods run: r²SCAN, r²SCAN+SOC) used 1.8 vCPU-hours.", "A calculation may also rest on runs that weren't added for it."]}}